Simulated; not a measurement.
{"subject": "Segregation of S in place of Ti to the metastable form of the coincidence interface of C54 TiSi2(001) with N-terminated TiN(111)", "series": ["Guests in place of Ti at the metastable form of the coincidence interface of C54 TiSi2(001) with N-terminated TiN(111), in which the guest changes", "S in place of Ti at the interfaces of TiSi2 (C54), in which the other material or the faces that meet changes"], "method": "Plane-wave PAW r²SCAN, at a cutoff of 510 eV, with no spin–orbit coupling, zero-point energy or entropy. The periodic cell has 253 sites and one guest for every 1.38 nm² of the interface, 12.6 Å from its images. Its size is fixed, and its second interface, whose atoms are held, is 11.9 Å away across the TiSi2. The learned potential PET-MAD proposed forms at the interface from 65 starts. r²SCAN relaxed 8 of those forms, mostly the likeliest to be lowest. The perfect crystal, in a cell of 96 sites, was searched likewise. Throughout, the perfect crystal included, the guest replaces one Ti atom. It may prefer another sort of site, which isn't compared here. A guest beside a vacancy wasn't tried, and a large one may lie lower there. Nor was it tried on the sites of the TiN or inside that, where it may lie lower. Relaxations ran to 0.015 eV/Å, looser than the program's default, on 4 k-points with a Gaussian smearing of 0.25 eV. Each energy is a single point on 21 k-points, at a smearing of 0.15 eV, with a search for lower electronic states, extrapolated to no smearing. In those the program solves a few k-points and interpolates to the rest, which isn't its default, and the search's trials take a coarser mesh. The other cells' meshes are about as dense. The other methods are such single points on r²SCAN's lowest structures, scaled to their own volume of TiSi2: PBEsol (480 eV, lengths × 0.996) and RPBE (480 eV, lengths × 1.0114). Neighbours are an element's atoms up to 1.25 times as far as its nearest. A segregation energy is a form's energy less that of the guest's lowest form in the perfect crystal, so a negative one means that the interface binds it. Whether the guest would dissolve or precipitate isn't tested.", "known_errors": "In our tests on 6 cases at interfaces, twice the area moved the lowest segregation energy by 0.04 eV on average (8% of the mean size, and at most 0.11 eV), and the change in the work of separation by 0.07 eV on average (8% of the mean size, and at most 0.18 eV). Harder searches on other potentials found a form over 0.05 eV lower, in the bulk or at the interface, in none of 20 random cases, and on the faces in 4 of 20. None of those tests had a compound wire or SiO2. ", "lab_check": "Too few measurements could be compared to pass or fail our segregation energies at interfaces. Against the only one, a loosely measured enthalpy at Al's interface with Al₂O₃, r²SCAN bound the guest too weakly, by 57% of the measured size.", "clean_interface": {"method": "r²SCAN", "surface_cells_of_wire_and_partner": [7, 19], "angle_between_their_shortest_lattice_vectors_deg": 4.2, "wire_strain_percent": 0, "partner_principal_strains_percent": [-3.1, -3.6], "wire_thickness_A": 11.9, "partner_thickness_A": 9.1, "wire_atoms_in_a_full_layer": 21, "wire_atoms_added_at_the_interface": -6, "wires_outer_layers": [{"atoms": 15, "spacing_from_the_partners_first_layer_A": 1.22}], "pairs_across_the_interface": {"Si-N": {"shortest_A": 1.71, "within_2.18_A": {"pairs_per_nm2": 15.3, "mean_A": 1.82}}, "Si-Ti": {"shortest_A": 2.61, "within_3.25_A": {"pairs_per_nm2": 13.1, "mean_A": 2.88}}, "Ti-N": {"shortest_A": 1.96, "within_2.77_A": {"pairs_per_nm2": 10.9, "mean_A": 2.06}}, "Ti-Ti": {"shortest_A": 2.81, "within_3.84_A": {"pairs_per_nm2": 10.9, "mean_A": 2.97}}}, "work_of_separation_J_m2": 3.77, "parted_face": "The faces keep the interface's own arrangement or number of atoms, so they aren't both perfect.", "work_of_adhesion_against_a_perfect_face_J_m2": 3.34, "work_of_parting_one_layer_within_the_wire_J_m2": 2.65, "found_by": "learned potentials' searches over translations and the number of the wire's formula units, with the lowest forms relaxed in r²SCAN. The orientation and termination were chosen, and the interface was kept sharp.", "antisites": "The clean interface already has Ti near a site of the crystal's Si (0.5 Å from the plane). Sites here are named by their atoms in the clean cell. So a guest or vacancy in such an atom's place is really on the other sublattice, and its binding includes that antisite's removal, while the other element in its place restores the crystal's order."}, "doubts": ["Some of these results are doubtful; see the notes after them."], "in_the_perfect_crystal": [{"form": "in place of Ti", "r²SCAN": {"site_without_the_guest": {"neighbours": "10 Si at a mean 2.67 Å and 4 Ti at a mean 3.19 Å", "Voronoi_volume_A3": 14.0}, "guest_off_that_site_A": 0.98, "guest_to_neighbours_A": {"Si": [2.15, 2.15], "Ti": [2.62, 2.62]}, "guest_Voronoi_volume_A3": 15.4, "largest_move_of_the_host_A": 0.37, "guest_Bader_charge_e": -1.48}}], "at_the_interface": [{"form": "in place of Ti, 1.6 Å from the plane", "such_places_per_nm2": 0.73, "r²SCAN": {"site_without_the_guest": {"neighbours": "3 N at a mean 2.07 Å and 4 Si at a mean 2.75 Å", "Voronoi_volume_A3": 13.0}, "guest_off_that_site_A": 1.14, "guest_to_neighbours_A": {"Si": [2.18, 2.19], "Ti": [2.53, 2.58, 2.69], "N": [2.69, 3.07, 3.19]}, "guest_Voronoi_volume_A3": 15.0, "largest_move_of_the_host_A": 0.43, "guest_Bader_charge_e": -1.46, "segregation_energy_eV": -2.56}}, {"form": "in place of Ti, 1.6 Å from the plane", "such_places_per_nm2": 0.73, "r²SCAN": {"site_without_the_guest": {"neighbours": "3 N at a mean 2.10 Å and 3 Si at a mean 2.71 Å", "Voronoi_volume_A3": 13.0}, "guest_off_that_site_A": 1.17, "guest_to_neighbours_A": {"Si": [2.17, 2.22], "Ti": [2.47, 2.5, 2.88], "N": [2.63, 2.98, 3.25]}, "guest_Voronoi_volume_A3": 14.9, "largest_move_of_the_host_A": 0.47, "guest_Bader_charge_e": -1.43, "segregation_energy_eV": -2.22}}, {"form": "in place of Ti, 2.1 Å from the plane", "such_places_per_nm2": 0.73, "r²SCAN": {"site_without_the_guest": {"neighbours": "9 Si at a mean 2.67 Å, 3 Ti at a mean 3.11 Å and 3 N at a mean 3.87 Å", "Voronoi_volume_A3": 14.9}, "guest_off_that_site_A": 1.03, "guest_to_neighbours_A": {"Si": [2.15, 2.26], "Ti": [2.5], "N": [2.9, 3.21, 3.56]}, "guest_Voronoi_volume_A3": 17.1, "largest_move_of_the_host_A": 0.42, "guest_Bader_charge_e": -1.41, "segregation_energy_eV": -2.05}}, {"form": "in place of Ti, 1.6 Å from the plane", "such_places_per_nm2": 0.73, "r²SCAN": {"site_without_the_guest": {"neighbours": "3 N at a mean 2.04 Å and 6 Si at a mean 2.86 Å", "Voronoi_volume_A3": 12.7}, "guest_off_that_site_A": 1.19, "guest_to_neighbours_A": {"Si": [2.17, 2.2, 2.69], "Ti": [2.54, 2.75], "N": [2.67, 3.01, 3.21]}, "guest_Voronoi_volume_A3": 15.6, "largest_move_of_the_host_A": 0.52, "guest_Bader_charge_e": -1.39, "segregation_energy_eV": -1.97}}, {"form": "off its site, 1.7 Å from the plane, with one Ti site left empty 2.6 Å away", "such_places_per_nm2": 0.73, "r²SCAN": {"site_without_the_guest": {"neighbours": "10 Si at a mean 2.69 Å and 2 Ti at a mean 3.22 Å", "Voronoi_volume_A3": 14.9}, "guest_off_that_site_A": 2.65, "guest_to_neighbours_A": {"Si": [2.16, 2.19], "Ti": [2.46, 2.64], "N": [2.8, 2.87, 3.37, 3.5]}, "guest_Voronoi_volume_A3": 16.1, "largest_move_of_the_host_A": 0.56, "guest_Bader_charge_e": -1.46, "segregation_energy_eV": -1.84}}, {"form": "off its site, 1.6 Å from the plane, with one Ti site left empty 2.3 Å away", "such_places_per_nm2": 0.73, "r²SCAN": {"site_without_the_guest": {"neighbours": "3 N at a mean 2.02 Å and 4 Si at a mean 2.75 Å", "Voronoi_volume_A3": 12.8}, "guest_off_that_site_A": 2.32, "guest_to_neighbours_A": {"Si": [2.17, 2.17], "Ti": [2.57, 2.76], "N": [2.82, 2.82, 3.34, 3.45]}, "guest_Voronoi_volume_A3": 15.9, "largest_move_of_the_host_A": 0.49, "guest_Bader_charge_e": -1.41, "segregation_energy_eV": -1.77}}, {"form": "in place of Ti, 1.6 Å from the plane (the tightest site)", "such_places_per_nm2": 0.73, "r²SCAN": {"site_without_the_guest": {"neighbours": "3 N at a mean 2.04 Å and 5 Si at a mean 2.82 Å", "Voronoi_volume_A3": 12.7}, "guest_off_that_site_A": 1.16, "guest_to_neighbours_A": {"Si": [2.16, 2.2], "Ti": [2.59, 2.68], "N": [2.74, 3.04, 3.13]}, "guest_Voronoi_volume_A3": 15.7, "largest_move_of_the_host_A": 0.49, "guest_Bader_charge_e": -1.4, "segregation_energy_eV": -1.75}}, {"form": "in place of Ti, 2.3 Å from the plane (the roomiest site)", "such_places_per_nm2": 0.73, "r²SCAN": {"site_without_the_guest": {"neighbours": "10 Si at a mean 2.77 Å, 3 Ti at a mean 3.18 Å and 3 N at a mean 3.78 Å", "Voronoi_volume_A3": 15.6}, "guest_off_that_site_A": 0.96, "guest_to_neighbours_A": {"Si": [2.11, 2.31, 2.46]}, "guest_Voronoi_volume_A3": 17.5, "largest_move_of_the_host_A": 0.46, "guest_Bader_charge_e": -1.42, "segregation_energy_eV": -1.34}}], "lowest_form": {"segregation_energy_eV": {"r²SCAN": -2.56, "PBEsol": -2.16, "RPBE": -2.33}, "agreement": "The methods agree on the sign. In r²SCAN, PBEsol and RPBE the interface binds the guest. They span 0.40 eV, or 16% of the largest."}, "cohesion": {"method": "The cell is parted between its two materials by 13 Å of vacuum, with a dipole correction, and relaxed. The change in the work of separation is the guest's energy on the faces less that in its lowest form at the interface (Rice and Wang's measure), so a positive one strengthens it and a negative one embrittles it. This is ideal brittle parting, with no plasticity, and it matters only as far as the guest gathers there. r²SCAN relaxed 4 of the potential's forms on the faces. The two materials stay joined at the cell's second interface.", "lab_check": "This sort missed its lab check, of the sign of a guest's effect on adhesion. With the guest in the lowest form that counted on either face, r²SCAN (in some cases r²SCAN+rVV10) had the right sign in 12 of 13 cases where it lowers a measured adhesion, and in 6 of 11 where it raises one (3 of 11 before we found values on oxides' faces unsound, and stopped counting them). With the guest kept on the wire's face those were 9 of 13 and 9 of 11. Most of the measurements are loose, and a bare face can be far more reactive than a real one.", "doubts": ["Some of these results are doubtful; see the notes after them."], "with_the_guest_on_the_face_of_the_wire": {"form": "in place of Ti, 0.2 Å beneath the outermost plane of the face of TiSi2", "r²SCAN": {"site_without_the_guest": {"neighbours": "3 Si at a mean 2.59 Å and 3 Ti at a mean 3.03 Å"}, "guest_off_that_site_A": 1.42, "guest_to_neighbours_A": {"Ti": [2.33, 2.35, 2.58]}, "largest_move_of_the_host_A": 0.18, "guest_Bader_charge_e": -1.13, "change_in_work_function_eV": 0.22, "segregation_energy_eV": -7.7}, "change_in_work_of_separation_eV_per_guest": {"r²SCAN": -5.14, "PBEsol": -5.24, "RPBE": -4.95}, "at_this_coverage": {"r²SCAN": {"J_m2": -0.6, "percent_of_the_clean_work": -15.9}}, "agreement": "The methods agree on the sign. In r²SCAN, PBEsol and RPBE it lowers the work of this parting, which may not be the easiest. They span 0.29 eV, or 6% of the largest."}, "with_the_guest_on_the_face_of_the_other_material": "No form there counted, so there's no value, though that parting may be the easier one.", "notes_on_the_results": {"doubts": ["Relaxed again without the guest, the host of the form on the TiSi2 ends in another form, 0.43 eV below the clean parted cell in r²SCAN. The guest's energies there count from that host. If it takes that form only once the guest has gone, they're too high by as much.", "In r²SCAN, PBEsol and RPBE, on the faces, the cell without the guest is magnetic, and the guest can change its moments.", "The clean TiSi2 parts more easily within itself, so this isn't where the joint would break, and its own atoms may also gain by staying on the other face.", "So its faces are metastable, and the value of a guest that disturbs them is unsure by up to about 1.8 eV."]}}, "structure": {"about": "The lowest form at the interface, relaxed in r²SCAN, in Å, from the guest outwards. The interface is normal to z.", "cell": [[11.873, 4.132, 0.0], [2.315, 12.397, 0.0], [0.235, 0.012, 21.025]], "atoms": "S 0.00 0.00 0.00; Si -1.64 0.47 -1.35; Si 1.54 -0.82 -1.31; Ti 0.79 -2.05 1.24; Ti 1.17 1.97 -1.19; N 0.91 -0.55 2.47; Ti -1.18 -2.12 -1.17; N -2.16 -0.32 2.16; Si -2.09 -1.93 1.27; Si 0.43 2.97 1.04; N -0.34 2.14 2.35; Si 2.85 1.94 0.67; Si 1.13 0.57 -3.32; Si -1.10 -0.80 -3.33; Si -1.10 3.30 -1.01; N -0.80 -2.77 2.27; Si -3.45 0.72 1.28; Ti 1.01 1.11 3.48; Si 3.64 0.48 -1.03; Si 1.14 -3.49 -1.06; Ti -0.63 -1.17 3.59; Si -3.64 -0.85 -0.96; N 2.55 1.89 2.35; Ti -1.19 1.99 -3.28; Ti 1.20 -2.18 -3.35; Ti -1.89 1.42 3.46; Ti -3.62 1.92 -1.10; Ti 3.62 -2.19 -1.06; N 2.19 -3.04 2.30; Ti 2.30 -1.40 3.63; N 3.77 -0.81 2.37; Si 3.65 -2.35 1.42; N -3.36 2.22 2.29; N -0.51 0.47 4.76; Si 1.21 3.38 -3.35; Si -3.64 0.56 -3.24; N -3.60 -2.63 2.06; Si 3.26 3.46 -1.23; Si 3.65 -0.81 -3.26; N 0.99 4.47 1.91; Si -1.18 -3.56 -3.30; Si 1.14 4.71 -1.28; Si -3.45 -3.56 -1.24; Si -1.11 -4.87 -1.10; Ti -3.51 -1.01 3.66; Si -2.03 4.71 0.66; Ti 3.57 1.95 -3.22; Ti -0.32 3.80 3.53; Ti 0.61 -3.82 3.47; Ti -3.53 -2.15 -3.26; N -4.79 -0.17 2.20; N 0.75 -2.17 4.78; Ti 5.18 0.00 1.17; Ti 3.92 0.94 3.52; N 2.40 0.24 4.80; Ti -2.17 -3.67 3.47; Si -5.06 -1.75 1.30; N -1.76 4.66 2.37; N -2.13 -1.98 4.77; Si 0.03 1.34 -5.44; N 1.11 2.84 4.73; Ti 2.63 3.57 3.47; Si 0.00 -1.48 -5.45; Si -3.53 3.37 -3.22; Si -1.25 4.67 -3.32; Ti -4.68 3.36 1.16; Ti -2.38 -0.08 -5.37; N -3.40 0.65 4.77; Ti 2.40 -0.10 -5.39; N -1.80 3.03 4.75; Si 1.25 -4.85 -3.24; Si 3.54 -3.60 -3.22; N 0.61 -5.49 2.36; Si 0.60 5.94 0.83; Ti -3.81 -4.62 0.99; Ti 0.87 -0.50 6.06; Si 4.41 4.27 0.60; Ti -3.22 3.95 3.52; N 5.50 1.68 2.34; Ti -4.87 1.59 3.55; N -2.34 -5.37 2.20; Ti -0.39 2.08 5.98; N 4.89 -3.30 2.36; Ti -2.00 -0.29 6.04; N 4.16 4.25 2.33; Ti -5.93 -2.16 -1.05; Ti 3.43 -4.05 3.62; Si 2.37 2.64 -5.41; Si -2.43 2.67 -5.42; N 3.66 -2.40 4.84; Ti 5.22 -1.69 3.58; Si -2.34 -2.88 -5.42; Si 2.47 -2.85 -5.44; N -0.86 -4.58 4.74; Ti -0.76 -2.87 6.01; N 3.98 2.61 4.76; Ti 2.47 1.88 5.99; Si 3.50 4.78 -3.32; Ti -0.02 4.06 -5.48; Si -3.48 -4.89 -3.32; Ti 0.03 -4.25 -5.45; N 2.00 -4.78 4.82; Ti 3.46 6.08 -1.10; Ti 1.15 6.13 -3.35; Ti -5.08 -3.44 3.61; N 5.29 0.00 4.79; Ti 2.14 -3.12 6.06; N -5.00 -1.74 4.80; Ti 3.78 -0.73 6.03; N -0.16 5.43 4.73; Ti 1.37 6.18 3.45; Si -4.73 1.31 -5.32; Ti -3.28 2.27 6.06; Si 4.80 1.28 -5.37; Si 4.73 -1.49 -5.37; Ti 5.48 3.32 3.55; Ti -3.46 -6.34 -1.22; Si -4.79 -1.51 -5.33; N -0.64 -1.22 7.28; N 0.97 1.15 7.27; N -4.69 3.23 4.80; N -3.71 -4.37 4.76; Ti -3.61 -2.68 6.02; Si 5.93 3.37 -3.18; N 2.70 5.21 4.74; Ti -0.01 -0.05 -7.58; Ti 1.22 4.48 6.00; Si -5.90 -3.58 -3.20; N -5.26 -5.04 2.29; Si -5.74 -4.94 -1.04; N -1.90 1.36 7.30; N 2.27 -1.45 7.28; Si 6.08 4.72 -1.07; Ti -4.90 -0.08 6.05; Ti -1.66 4.69 6.01; Si -2.32 1.29 -7.50; Si -2.35 -1.46 -7.47; Ti -3.90 -6.03 3.48; Si 2.44 1.32 -7.51; Si 2.32 -1.51 -7.52; Si 0.03 -2.82 -7.50; Si -0.04 2.67 -7.58; Si 2.39 5.45 -5.48; Si 4.19 6.83 1.15; Ti 4.24 5.92 3.59; N -0.28 3.74 7.22; Ti 0.51 -5.52 5.96; N -3.50 -1.02 7.29; Si -2.40 -5.60 -5.49; N 0.63 -3.84 7.24; Ti 4.76 4.03 -5.36; Ti -4.78 4.06 -5.37; Ti 5.39 1.67 6.03; N 3.89 0.94 7.27; Ti -2.38 -5.33 5.96; Ti -4.75 -4.25 -5.41; N -2.24 -3.63 7.23; Ti 4.09 4.28 6.01; N 2.59 3.55 7.24; Ti -0.50 0.43 8.52; Ti -4.71 -0.09 -7.41; Ti 0.74 -2.16 8.51; Ti 2.38 0.23 8.49; N -3.17 3.96 7.29; N -4.78 1.58 7.33; N 5.59 4.98 4.82; Ti 2.35 4.02 -7.62; Ti 4.74 -0.10 -7.58; Ti -2.45 4.02 -7.66; Ti 1.12 2.82 8.48; Ti -2.13 -1.98 8.54; N 5.62 6.73 2.23; Ti 2.38 -4.25 -7.63; Ti -2.31 -4.20 -7.69; N 3.51 -4.06 7.31; Ti 5.89 6.11 -3.22; N 5.16 -1.70 7.31; Si -4.83 2.59 -7.37; Ti -1.80 3.04 8.48; Si 4.71 2.60 -7.46; Ti -5.89 -6.31 -3.22; Si -4.69 -2.78 -7.45; Ti -3.45 0.65 8.59; Si 4.79 -2.77 -7.53; Si -0.03 5.53 -7.59; Ti -5.23 -5.11 6.06; Si 0.00 -5.64 -7.66; N -5.11 -3.43 7.27; N 1.34 6.14 7.20; Si 5.85 7.49 -1.05; Ti 3.65 -2.38 8.54; Ti -0.87 -4.58 8.42; N 5.48 3.35 7.28; N 0.88 -0.50 9.68; Ti 3.97 2.62 8.49; Si 1.16 -0.75 -9.64; Si -1.22 0.70 -9.70; Si 4.68 6.77 -5.41; Si -6.02 -7.74 -1.03; N -5.35 -6.78 4.80; Ti 1.99 -4.75 8.55; Si -4.67 -6.97 -5.43; Ti -1.16 -2.14 -9.70; Ti 1.27 1.96 -9.73; Ti -0.13 5.39 8.45; N -0.75 -2.95 9.56; Ti -5.01 -1.76 8.52; Ti 5.30 -0.01 8.54; N 2.49 1.90 9.57; Si -3.47 -0.81 -9.47; N -3.84 -6.06 7.27; Ti -3.72 -4.39 8.49; Si 1.22 -3.26 -9.66; N 4.19 5.95 7.30; Ti -4.69 3.27 8.59; Ti 2.69 5.20 8.52; Si 3.50 0.47 -9.75; N -0.42 2.06 10.16; Ti -3.64 1.97 -9.53; Si 4.74 5.38 -7.52; N -3.25 2.30 9.60; N -2.02 -0.32 10.19; N 2.16 -3.09 9.73; N 3.77 -0.63 9.80; Ti 3.49 -2.17 -9.74; Si -1.34 3.49 -9.91; Si -4.78 -5.67 -7.58; N -3.63 -2.77 9.62; N 1.22 4.44 9.64; Ti 5.72 6.65 6.10; Si -3.63 -3.19 -9.67; Si 1.06 4.79 -9.66; Si 3.66 3.31 -9.67; N -1.53 4.62 9.75; N -5.02 -0.13 9.83; N 5.37 1.64 9.59; N 0.40 -5.45 9.74; N -2.26 -5.32 9.67; Si -1.17 -5.08 -10.00; Ti 5.56 5.00 8.55; N 4.02 4.28 9.79; Ti -5.91 -2.06 -9.68; Ti -6.86 -7.50 6.05; Si -5.70 -4.62 -9.60; Ti 3.61 5.97 -9.89; Ti -5.32 -6.77 8.58; N -5.16 -5.15 9.78; Si 6.09 4.63 -9.57; Ti -3.63 -6.22 -9.92; N 5.60 6.73 9.72; Si 5.89 7.02 -9.61; Si -6.46 -7.96 -9.60; N -6.82 -7.38 9.84"}, "notes_on_the_results": {"doubts": ["The clean interface is only metastable. "]}, "run_times": ["relaxations with the learned potential PET-MAD, which propose the guest's sites, 3 runs (96 to 253 atoms): 74 to 1,030 s each on 16 vCPUs (AMD EPYC, Intel Xeon).", "r²SCAN relaxation, 4 runs (96 atoms): 71 to 234 s each on 8 vCPUs (AMD EPYC, Intel Xeon).", "r²SCAN single point, with a search for lower electronic states, in the DFT code, 2 runs (96 atoms): 318 to 859 s each on 8 vCPUs (AMD EPYC, Intel Xeon).", "PBEsol stresses of the perfect crystal, for its lattice, in the DFT code (6 atoms): 76 s on 16 vCPUs (AMD EPYC).", "PBEsol single point, with a search for lower electronic states, in the DFT code, 2 runs (96 atoms): 182 to 376 s each on 8 vCPUs (AMD EPYC, Intel Xeon).", "RPBE stresses of the perfect crystal, for its lattice, in the DFT code (6 atoms): 59 s on 16 vCPUs (AMD EPYC).", "RPBE single point, with a search for lower electronic states, in the DFT code, 2 runs (96 atoms): 148 to 697 s each on 8 vCPUs (AMD EPYC, Intel Xeon).", "r²SCAN relaxation, 2 runs (253 atoms): 16 to 58 s each on one H200.", "r²SCAN relaxation, 14 runs (253 atoms): 403 to 4,590 s each on 16 vCPUs (AMD EPYC, Intel Xeon).", "r²SCAN single point, with a search for lower electronic states, in the DFT code (253 atoms): 701 s on 32 vCPUs (AMD EPYC).", "r²SCAN relaxation, 9 runs (253 atoms): 24 to 176 s each on one H100.", "r²SCAN single point, with a search for lower electronic states, in the DFT code, 12 runs (253 atoms): 58 to 122 s each on one H100.", "PBEsol single point, with a search for lower electronic states, in the DFT code, 5 runs (253 atoms): 39 to 95 s each on one H100.", "PBEsol single point, with a search for lower electronic states, in the DFT code, 2 runs (253 atoms): 36 to 53 s each on one H200.", "RPBE single point, with a search for lower electronic states, in the DFT code, 5 runs (253 atoms): 37 to 79 s each on one H100.", "RPBE single point, with a search for lower electronic states, in the DFT code, 2 runs (253 atoms): 35 to 61 s each on one H200.", "r²SCAN single point, with a search for lower electronic states, in the DFT code (253 atoms): 93 s on one H200."]}